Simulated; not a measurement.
{"formula": "VIr7", "space_group": "Fm-3m", "property": "magnetic moments under pressure", "method": {"name": "r²SCAN, from cells of slightly less and more volume with the shape and atoms relaxed, at 0 K", "program": "dft", "known_error": "In our tests of r²SCAN on three strongly magnetic metals, the net moment's fall with pressure was within 12% of the measured one in two of them, but three times too small in YFe₂, and in 29 crystals whose d ln m/d ln V was 1 or more, another meta-GGA found no magnetic order in half, and typically differed by a factor of two in the rest."}, "notes": ["The values leave out spin–orbit coupling."], "caution": "The crystal's structure or ground state is in some doubt; see the notes after the results.", "structure": {"cell": {"a": 7.659}, "sites": [["V", "4a", 0, 0, 0], ["Ir", "4b", 0.5, 0.5, 0.5], ["Ir", "24d", 0, 0.25, 0.25]], "relaxed_in": "r²SCAN", "starting_structure": "a calculated one from the Alexandria database"}, "values": {"log_moment_slope_with_log_volume": 7.61, "hydrostatic_bulk_modulus_GPa": 353}, "ground_state": {"method": "r²SCAN", "program": "dft", "energy_above_hull_meV_per_atom": 18, "magnetic_order": "ferromagnetic"}, "notes_on_the_results": {"notes": ["With 2% less and more volume (steps of 0.02 in ln V), and the shape and atoms relaxed, in the same magnetic order, the pressure changes by +7.38 and −6.73 GPa, which is a bulk modulus of 353 GPa.", "The integral of the spin density's size, which is 0.18 μB per atom, changes by −18.56% when squeezed and by +11.89% when stretched, so d ln m/d ln V is 7.61. The net moment changes by −0.077 and +0.032 μB per formula unit.", "The remaining notes are on the crystal's structure and ground state.", "DFT often gives a metal weak moments that the real one lacks, so this one's may not be real."]}, "run_times": {"this_property": ["r²SCAN relaxation in a fixed cell, 3 runs (8 atoms, 9×9×9 k-mesh, spin-polarised, 1 step): 7 to 11 s each on 16 vCPUs, summing to 26 s."]}}